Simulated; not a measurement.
{"formula": "Mn3Fe(PO4)4", "space_group": "Cm", "property": "band gap", "method": {"name": "HSE06, without phonons or spin–orbit coupling", "program": "dft", "known_error": "In our tests on 44 magnetic insulators of 3d metals, HSE06 missed the measured gap, mostly an edge of absorption, by 0.7 eV on average, and was usually too wide."}, "notes": ["Whether the gap is direct is left open, since the calculated cell is nearly 2 copies of a smaller one, whose bands it folds together.", "Excitations within a partly filled d shell can absorb light far below this gap.", "The remaining notes are on the crystal's structure and ground state.", "r²SCAN+U can choose the wrong magnetic order, or give one to a crystal that really has none."], "caution": "The crystal's structure or ground state is in some doubt; see the notes after the results.", "structure": {"cell": {"a": 19.414, "b": 11.803, "c": 4.804, "beta": 90.03}, "sites": [["Mn", "2a", 0, 0, 0], ["Mn", "2a", 0.2485, 0, 0.3326], ["Mn", "4b", 0.0347, 0.2509, 0.501], ["Mn", "4b", 0.2848, 0.2493, 0.8397], ["Fe", "2a", 0.5038, 0, 0.9809], ["Fe", "2a", 0.7548, 0, 0.3661], ["P", "2a", 0.0939, 0, 0.5208], ["P", "2a", 0.343, 0, 0.813], ["P", "2a", 0.5961, 0, 0.5304], ["P", "2a", 0.8469, 0, 0.8185], ["P", "4b", 0.191, 0.2527, 0.3194], ["P", "4b", 0.4411, 0.2483, 0.0218], ["O", "2a", 0.0814, 0, 0.2063], ["O", "2a", 0.1716, 0, 0.5695], ["O", "2a", 0.3296, 0, 0.1274], ["O", "2a", 0.4201, 0, 0.7646], ["O", "2a", 0.5832, 0, 0.2205], ["O", "2a", 0.6726, 0, 0.5919], ["O", "2a", 0.835, 0, 0.1287], ["O", "2a", 0.924, 0, 0.7579], ["O", "4b", 0.0591, 0.102, 0.6675], ["O", "4b", 0.0589, 0.3994, 0.68], ["O", "4b", 0.1131, 0.2532, 0.2715], ["O", "4b", 0.2034, 0.2517, 0.6344], ["O", "4b", 0.2253, 0.1506, 0.1715], ["O", "4b", 0.2265, 0.3548, 0.176], ["O", "4b", 0.3075, 0.102, 0.6677], ["O", "4b", 0.3104, 0.3994, 0.6672], ["O", "4b", 0.3632, 0.2489, 0.0694], ["O", "4b", 0.4534, 0.2489, 0.7066], ["O", "4b", 0.476, 0.1465, 0.1681], ["O", "4b", 0.476, 0.3506, 0.1669]], "relaxed_in": "r²SCAN+U (U = 1.7 eV on Mn and 2.5 eV on Fe)", "starting_structure": "a calculated one from the Materials Project"}, "values": {"band_gap_eV": 2.92, "gap_type": null, "least_direct_gap_eV": null, "sizes_of_the_largest_moments_within_atomic_spheres_μB": {"Fe": 4.03, "Mn": 3.29}}, "ground_state": {"method": "r²SCAN+U", "program": "dft", "energy_above_hull_meV_per_atom": 13, "band_gap_eV": 1.5, "magnetic_order": "ferrimagnetic", "kind_of_order_is_decided_in_this_method": false}, "notes_on_the_results": {"notes": ["The remaining notes are on the crystal's structure and ground state.", "The magnetic order is undecided, since the lowest states are too close to rank with confidence. Its opposed Mn and Fe moments are equal, as in an antiferromagnet, and it counts as ferrimagnetic only because no symmetry relates their sites.", "In rougher runs, whose k-points may differ, another magnetic order lies only 1.8 meV per Mn or Fe atom above the one that is given, and has a gap in r²SCAN+U that is about 0.4 eV narrower."]}, "run_times": {"this_property": ["HSE06 single point with band energies (48 atoms, 15 k-points, bands at 5 k-points, spin-polarised): 1.7 min on 32 vCPUs (AMD EPYC)."]}}